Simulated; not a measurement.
{"material": "amorphous Zr₅₄Y₄₆ oxynitride with 5% N", "family": "amorphous high-κ oxides", "design": {"base": "Zr", "second": "Y", "second_percent": 46, "third": null, "third_percent": 0, "fourth": null, "fourth_percent": 0, "nitrogen": 5}, "nominal_atomic_percent": {"N": 3.17, "O": 60.16, "Y": 16.87, "Zr": 19.8}, "method": "One cell of this glass, which learned potentials quenched from the melt and DFT then relaxed. One cell's values scatter about the glass's. Springs kept the hot anions from pairing. So fast a quench leaves more disorder than a real glass has, and the composition may really crystallise or unmix. VASP then calculated the cells in r²SCAN+rVV10 at one k-point, without spin. A learned potential proposes how the ions follow a strain or a field, and directions in which it slides are pinned. That can leave one cell's modulus a fifth too high. The moduli are Voigt's averages, an upper bound. Neighbours are counted within 1.32 times the cation's usual distance to its three nearest anions, and their means are over the cations. The mean bond length averages each kind of bond's median. The formation energy is from the elements' crystals and molecules, with no correction. The electrons' responses are plain r²SCAN's. The spectrum is of independent electrons on a finer mesh, with the empty bands raised by HSE06's shift. Tauc's line is fitted where α is 30,000 to 200,000 per cm, and no gap is given where it ends well below the cells' lowest transitions. The index is at 633 nm, from ε∞ in a finite field, with that spectrum's dispersion.", "check_against_measurements": {"summary": "Against measurements on dense films and bulk glasses of oxides and oxynitrides, this method's mean error, and its root-mean-square error in a change, were: density 1% low and 5% (45 cases); Young's modulus 18% low and 21% (29 cases); index 1% high and 3% (34 cases); dielectric constant κ 3% low and 37% (76 cases); Tauc gap 13% low and 23% (31 cases, and 1 with no value). Over amorphous materials of all sorts, they were 1% high and 2% for 50 bond lengths, and 1% high and 13% for 53 coordination numbers. No formation energy or thermal conductivity was compared.", "properties": {"density": {"bar": "met", "least_change_taken_as_resolved": "12%"}, "Young's modulus": {"bar": "missed, with an error in a change of 21% (23% among films), against a bar of 11% and 64% for predicting no change", "least_change_taken_as_resolved": "26%"}, "refractive index": {"bar": "missed, with an error in a change of 4.1% among films, against a bar of 3.5% and 19% for predicting no change", "least_change_taken_as_resolved": "7%"}, "dielectric constant κ": {"bar": "missed, with an error in a change of 37% (45% among films), against a bar of 15% and 90% for predicting no change", "least_change_taken_as_resolved": "57%"}, "Tauc gap": {"bar": "missed, with an error in a change of 23%, against a bar of 9% and 39% for predicting no change", "least_change_taken_as_resolved": "26%"}, "mean bond length": {"bar": "missed, with an error in a change of 2.7% among films, against a bar of 2% and 22% for predicting no change", "least_change_taken_as_resolved": "4%"}, "mean coordination number": {"bar": "missed, with an error in a change of 13% (15% among films), against a bar of 10% and 69% for predicting no change", "least_change_taken_as_resolved": "17%"}}}, "known_limit": "In the comparison with measurements, five of nine films with much La or Zr had a calculated κ of 1.6 to 1.8 times the measured one, though two of LaLuO₃ had a third too little. So a rise in κ that comes from adding either may not be real.", "atoms_in_the_cell": {"N": 3, "O": 61, "Y": 17, "Zr": 20}, "density_g_per_cm3": 5.128, "youngs_modulus_gpa": 123.498, "mean_coordination": 6.027, "mean_bond_length_angstrom": 2.193, "formation_energy_ev_per_atom": -3.647, "static_dielectric_constant": 17.498, "refractive_index": 2.084, "tauc_gap_ev": 4.879, "bulk_modulus_gpa": 106.92, "shear_modulus_gpa": 47.227, "electronic_dielectric_constant": 4.193, "hse06_gap_between_levels_at_gamma_ev": 4.942, "failures": [], "structure_from_the_learned_potential": {"cubic_cell_side_angstrom": 11.226, "positions_angstrom": {"N": [[7.134, 0.342, 11.188], [9.108, 1.652, 9.031], [7.523, 4.123, 5.075]], "O": [[8.049, 8.971, 4.65], [10.87, 4.2, 4.158], [8.188, 0.897, 2.595], [4.159, 3.289, 9.544], [11.094, 6.58, 0.01], [7.705, 9.07, 1.698], [2.633, 2.558, 4.478], [4.513, 11.057, 2.41], [9.263, 2.114, 5.493], [10.993, 10.1, 6.389], [10.244, 7.379, 8.259], [2.556, 7.013, 0.545], [6.792, 2.695, 7.841], [0.59, 1.153, 5.586], [6.107, 11.013, 8.364], [1.278, 9.853, 0.021], [10.484, 6.638, 2.612], [4.98, 5.26, 4.068], [0.442, 4.173, 1.456], [9.235, 9.989, 10.373], [2.336, 10.014, 5.185], [8.46, 6.532, 0.541], [8.555, 10.404, 7.389], [2.082, 7.538, 3.239], [4.99, 7.764, 2.759], [8.398, 3.969, 2.072], [7.254, 7.949, 9.814], [5.012, 6.319, 10.073], [10.281, 9.618, 1.907], [1.301, 1.175, 10.809], [3.087, 0.633, 7.443], [4.827, 8.997, 5.38], [9.753, 3.953, 10.545], [3.707, 0.681, 10.103], [6.973, 3.707, 10.574], [6.206, 2.746, 3.072], [2.057, 4.999, 3.68], [5.099, 5.991, 6.572], [0.17, 1.107, 3.118], [7.656, 6.615, 3.32], [2.044, 6.2, 9.265], [7.177, 5.222, 8.129], [5.723, 5.382, 1.403], [1.845, 6.702, 6.049], [10.206, 1.03, 0.518], [0.579, 1.409, 8.324], [4.644, 8.85, 11.14], [2.28, 1.914, 1.772], [10.322, 6.185, 5.751], [9.858, 4.169, 7.634], [1.562, 3.986, 6.798], [1.321, 3.552, 10.061], [4.546, 8.142, 8.225], [7.194, 7.933, 6.802], [1.616, 10.129, 2.671], [4.362, 3.152, 6.551], [6.375, 0.749, 5.226], [3.235, 4.442, 0.62], [4.869, 2.28, 0.815], [10.799, 8.52, 4.351], [2.187, 8.936, 8.679]], "Y": [[6.575, 10.14, 6.384], [0.872, 8.258, 1.485], [9.564, 8.453, 6.433], [4.195, 1.831, 2.983], [6.385, 7.533, 0.752], [3.622, 9.364, 3.439], [6.092, 7.338, 4.819], [9.427, 7.822, 10.172], [4.869, 1.594, 8.261], [3.614, 6.059, 2.373], [7.165, 2.302, 1.042], [2.992, 8.55, 6.686], [1.868, 10.986, 9.206], [5.04, 10.934, 0.286], [0.446, 5.771, 7.7], [3.223, 4.874, 5.601], [10.129, 0.789, 7.038]], "Zr": [[6.254, 7.081, 8.342], [9.516, 4.199, 5.649], [3.363, 7.812, 9.919], [8.721, 10.758, 1.077], [6.796, 4.795, 3.126], [9.029, 8.225, 3.091], [0.983, 3.022, 3.167], [7.65, 1.824, 4.298], [5.14, 4.495, 10.817], [0.577, 10.524, 4.544], [2.03, 2.053, 6.503], [7.949, 11.163, 9.286], [9.762, 5.161, 1.146], [1.481, 5.334, 11.011], [6.129, 4.192, 6.632], [8.291, 3.613, 8.981], [0.776, 0.221, 1.319], [10.852, 2.211, 10.115], [0.558, 6.405, 4.248], [2.924, 2.435, 11.015]]}}, "structure_relaxed_by_dft": {"cubic_cell_side_angstrom": 11.213, "positions_angstrom": {"N": [[7.117, 0.345, 11.156], [9.086, 1.648, 9.017], [7.511, 4.114, 5.075]], "O": [[8.041, 8.984, 4.63], [10.837, 4.214, 4.128], [8.172, 0.885, 2.589], [4.148, 3.28, 9.533], [11.086, 6.568, 11.206], [7.69, 9.059, 1.693], [2.629, 2.561, 4.474], [4.517, 11.053, 2.422], [9.263, 2.117, 5.483], [11.004, 10.078, 6.394], [10.23, 7.376, 8.253], [2.561, 6.998, 0.553], [6.771, 2.684, 7.83], [0.607, 1.146, 5.577], [6.097, 10.984, 8.332], [1.288, 9.84, 0.018], [10.498, 6.643, 2.592], [4.972, 5.236, 4.075], [0.442, 4.165, 1.445], [9.233, 9.984, 10.351], [2.35, 10.007, 5.167], [8.453, 6.546, 0.57], [8.553, 10.384, 7.363], [2.097, 7.527, 3.236], [5.005, 7.741, 2.757], [8.393, 3.963, 2.072], [7.253, 7.956, 9.792], [5.02, 6.32, 10.07], [10.279, 9.617, 1.882], [1.283, 1.173, 10.801], [3.077, 0.609, 7.441], [4.822, 8.973, 5.37], [9.728, 3.961, 10.538], [3.69, 0.676, 10.099], [6.963, 3.705, 10.563], [6.209, 2.745, 3.061], [2.051, 4.986, 3.671], [5.084, 5.978, 6.576], [0.158, 1.097, 3.119], [7.676, 6.597, 3.347], [2.057, 6.184, 9.251], [7.152, 5.207, 8.114], [5.713, 5.369, 1.405], [1.841, 6.705, 6.043], [10.171, 1.046, 0.522], [0.575, 1.426, 8.313], [4.628, 8.846, 11.141], [2.277, 1.911, 1.78], [10.315, 6.186, 5.751], [9.849, 4.175, 7.639], [1.519, 3.987, 6.762], [1.323, 3.552, 10.042], [4.542, 8.136, 8.211], [7.197, 7.913, 6.782], [1.623, 10.113, 2.661], [4.32, 3.14, 6.562], [6.366, 0.769, 5.237], [3.234, 4.428, 0.634], [4.87, 2.274, 0.812], [10.789, 8.511, 4.331], [2.182, 8.922, 8.672]], "Y": [[6.567, 10.122, 6.354], [0.882, 8.248, 1.483], [9.554, 8.436, 6.428], [4.197, 1.84, 2.992], [6.369, 7.527, 0.744], [3.637, 9.349, 3.431], [6.094, 7.313, 4.826], [9.425, 7.822, 10.167], [4.856, 1.569, 8.263], [3.615, 6.038, 2.376], [7.17, 2.302, 1.03], [2.981, 8.557, 6.68], [1.845, 10.963, 9.198], [5.023, 10.925, 0.302], [0.441, 5.766, 7.701], [3.21, 4.879, 5.606], [10.122, 0.792, 7.019]], "Zr": [[6.244, 7.066, 8.328], [9.51, 4.207, 5.644], [3.362, 7.799, 9.905], [8.7, 10.747, 1.074], [6.792, 4.788, 3.121], [9.017, 8.213, 3.077], [0.979, 3.021, 3.173], [7.646, 1.827, 4.293], [5.13, 4.48, 10.802], [0.583, 10.51, 4.533], [2.038, 2.056, 6.504], [7.935, 11.136, 9.26], [9.761, 5.158, 1.15], [1.492, 5.328, 11.003], [6.102, 4.165, 6.622], [8.277, 3.611, 8.967], [0.75, 0.215, 1.322], [10.837, 2.22, 10.106], [0.559, 6.404, 4.24], [2.909, 2.426, 11.014]]}}, "run_times": ["melt and quench on the learned potential PET-MAD-S 1.6 (with VASP's single points, to correct its pressure), 6 runs (101 to 103 atoms): 5,055 to 13,299 s each on 4 vCPUs (AMD EPYC).", "r²SCAN+rVV10 relaxation in VASP, 6 runs (101 to 103 atoms): 377 to 1,090 s each on 16 vCPUs (AMD EPYC).", "r²SCAN response to a field in VASP, 4 runs (101 atoms): 1,701 to 2,495 s each on 16 vCPUs (AMD EPYC).", "r²SCAN+rVV10 force constants in VASP, 4 runs (101 atoms): 560 to 722 s each on 16 vCPUs (AMD EPYC, Intel Xeon).", "r²SCAN+rVV10 elastic constants in VASP, 6 runs (101 to 103 atoms): 808 to 1,719 s each on 16 vCPUs (AMD EPYC).", "HSE06 levels in VASP, 4 runs (101 atoms): 304 to 435 s each on 16 vCPUs (AMD EPYC).", "r²SCAN optical spectrum in VASP, 4 runs (101 atoms): 590 to 1,301 s each on 16 vCPUs (AMD EPYC, Intel Xeon)."]}